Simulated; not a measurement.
{"material": "amorphous SiO₂/largely crystalline HfO₂ with an oxide layer of 50% Ra and 50% Zr, at 10.9×10¹⁴ cations/cm²", "family": "thinner and thicker dipole layers between amorphous silica and largely crystalline hafnia", "design": {"dopant": "Ra", "codopant": "Zr", "share": 50, "cations": 12}, "added_cations_1e14_per_cm2": {"Ra": 5.44, "Zr": 5.44}, "method": "Learned potentials made this structure. NEP89 quenched the two films, and PET-MAD relaxed them, and then, with every mass set to 25 u, melted the middle of the stack at 5000 K, held it at 3200 K for 4.5 ps, cooled it to 1400 K in 9 ps and then to 100 K, and relaxed it. r²SCAN at 500 eV (PAW, Γ point, dipole correction) then relaxed it for up to 12 steps, towards 0.12 eV/Å. Atoms tagged 0 stayed where the potentials put them, and those tagged 2 moved as one body. The undoped stacks' and crystalline oxides' values were calculated beforehand in the DFT code, with the same PAW files. A threshold shift is the vacuum step of a blank, which is the same stack with a layer of HfO₂, less this stack's. The blank's layer has as many cations as this one. What HSE06 adds to the blank is taken from a blank with eight. No cell was tested for whether bonds still join the silica to the hafnia.", "check_against_measurements": "At this dose the method failed its check. With La, Al and Y, mean shifts from the blank were 0.37 V off, where predicting no shift gives 0.29, though the three came out in the measured order. From the stack with no layer, which wasn't the check's zero, they were 0.20 V off. The measured values were interpolated or scaled from other doses, and the other elements and quantities are unchecked at this one. No measured shift was compared for Ra. No measured shift was compared for Zr.", "limits": "There is no silicon channel, gate metal or fixed charge, and the layer was put at the interface by hand. The potentials have no explicit long-range electrostatics. PET-MAD's energies favour large dipoles more than r²SCAN's do, so it probably exaggerates differences between layers. The slab's free faces can set its gap. The melt's height is fixed by an assumed volume for each oxide, which the added thickness mostly repeats.", "note": "This is one small glass. Its step scatters from glass to glass by 0.6 to 1.2 V, depending on the layer, so only the mean of many is a prediction. A state's shares are as the DFT code divides it among the atoms, and another division would give other shares.", "zero_of_the_shifts": "The blank only adds HfO₂ to HfO₂, which should shift nothing, yet its vacuum step lies 0.41 ± 0.05 V from that of the stack with no layer, for an unknown cause. So the zero of these shifts is unsure by about that much, and those from the blank were mostly more negative than the measured ones.", "threshold_shift_of_all_cells_V": {"mean": -0.946, "standard_error": 0.072, "cells": 127, "mean_from_the_stack_with_no_layer": -0.534}, "r2SCAN": {"vacuum_step_hafnia_less_silica_eV": -0.587, "slab_gap_eV": 4.237, "highest_filled_state_shares": {"Si": 0.02, "O": 0.92, "Hf": 0.0, "Zr": 0.02, "Ra": 0.04}, "lowest_empty_state_shares": {"Si": 0.21, "O": 0.65, "Hf": 0.01, "Zr": 0.03, "Ra": 0.1}, "threshold_shift_V": -1.406, "largest_force_left_eV_per_angstrom": 0.038, "dopants": {"Ra": {"effective_coordination_number": 5.87, "oxygen_bond_angstrom": 2.789, "share_of_its_oxygens_on_Si": 0.38, "share_of_its_oxygens_on_Hf": 0.38}, "Zr": {"effective_coordination_number": 4.71, "oxygen_bond_angstrom": 2.041, "share_of_its_oxygens_on_Si": 0.23, "share_of_its_oxygens_on_Hf": 0.32}}, "Si_O_Si_bridges": 42, "oxygens_on_one_Si": 11, "O_O_bonds": 0}, "structure_from_the_learned_potentials": {"cell_angstrom": [10.5, 10.5, 31.0], "elements": "Si Si Si O O Si O Si O O O O O Si O Si O Si O O O Si O O Si O O O O O Si Si Si O Si Si O Si O O O O Si O Si O O O O O Si Si O O O Si Si O O O Si O O Si O O O O O O O O O O Hf O Hf Hf Hf O O Hf O O O O O O Hf Hf O Hf Hf O O Hf Hf O O Hf Hf Hf O O O Hf O Hf O Hf Hf O O O O O Hf O O Hf O O O O O O O O O O Hf O O O O O Hf O O Hf O O O Hf O Zr O Zr O O O Zr Zr O Ra O Ra O Zr O Zr O O O Ra Ra O O O O Ra O Ra O", "tags": "011111111000010101011101111100100011001111100111110000000001000010010111211122221121122112212122121221212111221211121122111121211211222121222221111111111111111111111111111111", "positions_angstrom": [[6.223, 4.49, 6.432], [5.528, 4.446, 9.265], [9.066, 2.386, 10.855], [4.703, 2.5, 12.737], [6.81, 10.116, 10.731], [2.587, 4.54, 10.034], [1.224, 4.685, 9.217], [1.322, 5.753, 12.402], [0.764, 4.35, 13.028], [4.187, 0.811, 5.781], [7.568, 8.087, 5.883], [6.368, 3.982, 7.96], [7.666, 4.291, 5.684], [2.987, 9.893, 12.475], [9.73, 7.758, 7.364], [5.987, 9.21, 11.796], [4.166, 2.169, 7.976], [9.515, 7.62, 11.588], [9.373, 4.705, 7.618], [8.899, 4.148, 14.827], [4.579, 9.847, 12.249], [1.596, 1.664, 11.168], [4.89, 8.663, 6.236], [10.25, 9.023, 11.062], [2.659, 4.053, 17.743], [6.366, 5.676, 9.854], [8.262, 7.341, 10.514], [6.736, 8.925, 13.166], [3.679, 10.112, 8.075], [10.27, 10.38, 7.092], [7.452, 0.086, 9.322], [9.988, 9.17, 8.106], [6.169, 7.696, 6.692], [6.127, 0.39, 8.257], [6.764, 7.241, 9.834], [4.48, 2.372, 11.221], [9.416, 6.224, 5.335], [9.2, 7.764, 5.829], [8.357, 1.365, 9.82], [2.706, 2.908, 10.703], [2.353, 9.04, 11.218], [0.156, 6.447, 11.469], [1.114, 9.481, 10.284], [8.571, 9.499, 8.783], [10.389, 3.931, 8.631], [2.663, 9.397, 13.93], [5.717, 7.847, 10.935], [8.339, 2.734, 12.242], [3.914, 4.792, 9.142], [6.52, 9.296, 15.968], [9.216, 4.729, 5.988], [3.746, 9.859, 6.455], [6.428, 7.874, 8.316], [5.076, 3.48, 5.826], [2.205, 9.547, 5.914], [0.645, 10.102, 5.758], [0.906, 2.618, 6.089], [0.977, 9.071, 8.726], [0.717, 1.18, 5.287], [5.535, 3.301, 10.405], [3.995, 2.358, 6.355], [5.842, 6.102, 6.394], [2.51, 2.918, 5.963], [4.596, 0.791, 8.738], [4.385, 1.012, 10.317], [0.59, 2.769, 7.709], [10.373, 3.712, 5.412], [1.319, 0.6, 10.018], [10.183, 8.895, 5.063], [2.37, 0.947, 12.375], [9.475, 3.616, 9.905], [2.587, 5.425, 11.367], [9.713, 4.633, 24.114], [4.731, 10.06, 18.401], [7.934, 4.748, 20.473], [3.888, 4.027, 18.849], [0.964, 0.498, 24.407], [6.213, 8.406, 25.504], [2.709, 3.16, 25.507], [6.213, 9.88, 24.115], [0.955, 6.03, 22.213], [9.712, 2.199, 21.813], [6.212, 1.908, 23.922], [7.976, 0.822, 22.248], [4.428, 8.521, 21.89], [4.461, 1.863, 25.88], [0.963, 1.868, 25.88], [4.464, 0.744, 22.24], [6.212, 2.176, 21.817], [9.713, 3.162, 25.507], [2.714, 9.883, 24.121], [9.696, 7.433, 21.803], [6.21, 3.158, 25.506], [9.652, 6.066, 20.3], [0.963, 7.116, 25.88], [9.716, 8.41, 25.509], [4.47, 9.993, 20.43], [2.713, 1.91, 23.921], [8.001, 10.059, 18.447], [4.463, 0.496, 24.406], [4.46, 5.744, 24.4], [7.954, 10.067, 20.559], [6.216, 7.156, 23.918], [4.442, 6.025, 22.252], [7.959, 1.863, 25.878], [0.937, 10.052, 20.357], [4.276, 3.27, 21.801], [2.707, 1.959, 21.872], [7.964, 7.113, 25.873], [0.962, 5.749, 24.404], [6.244, 7.434, 21.802], [0.959, 4.31, 25.933], [6.211, 3.524, 20.23], [1.192, 3.304, 21.639], [9.703, 0.858, 20.319], [4.461, 4.304, 25.928], [0.786, 4.869, 20.415], [2.754, 8.629, 19.924], [9.719, 1.912, 23.923], [2.714, 8.408, 25.507], [2.8, 8.348, 16.557], [2.716, 0.753, 20.244], [7.962, 8.586, 22.023], [7.951, 3.318, 22.02], [7.961, 4.306, 25.929], [2.703, 5.943, 20.217], [9.715, 9.883, 24.12], [6.267, 8.78, 20.153], [9.646, 3.549, 20.221], [6.212, 4.63, 24.115], [2.693, 7.383, 21.76], [6.21, 0.824, 20.334], [4.464, 7.111, 25.873], [2.712, 7.16, 23.92], [9.724, 7.162, 23.921], [7.243, 6.593, 15.288], [7.962, 5.745, 24.402], [2.88, 2.727, 16.877], [2.71, 4.632, 24.118], [7.963, 0.494, 24.407], [4.465, 9.553, 25.932], [7.961, 9.555, 25.932], [0.965, 9.558, 25.937], [4.592, 4.826, 20.566], [1.233, 4.029, 18.577], [9.942, 2.996, 13.73], [6.204, 6.053, 20.289], [6.286, 8.835, 17.889], [0.945, 0.779, 22.231], [7.93, 7.432, 17.869], [7.862, 4.557, 18.36], [7.883, 8.378, 14.762], [6.749, 5.751, 17.163], [0.01, 1.775, 15.086], [1.983, 0.33, 16.011], [1.006, 8.561, 21.838], [9.612, 2.374, 17.738], [7.946, 6.046, 22.225], [2.708, 7.343, 18.147], [5.186, 7.034, 17.679], [9.635, 8.623, 17.981], [9.082, 7.672, 13.133], [2.698, 5.525, 17.028], [9.652, 8.792, 20.167], [6.54, 4.355, 13.589], [4.12, 7.412, 14.637], [0.577, 10.139, 18.341], [0.696, 7.266, 18.108], [0.084, 2.078, 11.594], [1.87, 6.604, 13.626], [5.455, 2.209, 17.752], [9.552, 8.682, 15.929], [0.204, 6.141, 15.56], [5.946, 4.255, 16.157]]}, "structure_after_r2SCAN": {"cell_angstrom": [10.5, 10.5, 31.0], "elements": "Si Si Si O O Si O Si O O O O O Si O Si O Si O O O Si O O Si O O O O O Si Si Si O Si Si O Si O O O O Si O Si O O O O O Si Si O O O Si Si O O O Si O O Si O O O O O O O O O O Hf O Hf Hf Hf O O Hf O O O O O O Hf Hf O Hf Hf O O Hf Hf O O Hf Hf Hf O O O Hf O Hf O Hf Hf O O O O O Hf O O Hf O O O O O O O O O O Hf O O O O O Hf O O Hf O O O Hf O Zr O Zr O O O Zr Zr O Ra O Ra O Zr O Zr O O O Ra Ra O O O O Ra O Ra O", "tags": "011111111000010101011101111100100011001111100111110000000001000010010111211122221121122112212122121221212111221211121122111121211211222121222221111111111111111111111111111111", "positions_angstrom": [[6.223, 4.49, 6.432], [5.526, 4.455, 9.271], [9.042, 2.393, 10.825], [4.617, 2.58, 12.719], [6.791, 10.176, 10.696], [2.569, 4.565, 9.995], [1.228, 4.711, 9.141], [1.23, 5.787, 12.34], [0.627, 4.406, 12.96], [4.187, 0.811, 5.781], [7.568, 8.087, 5.883], [6.368, 3.982, 7.96], [7.666, 4.291, 5.684], [2.962, 9.919, 12.44], [9.73, 7.758, 7.364], [5.925, 9.255, 11.715], [4.166, 2.169, 7.976], [9.484, 7.678, 11.575], [9.373, 4.705, 7.618], [8.766, 4.098, 14.85], [4.547, 9.909, 12.179], [1.564, 1.686, 11.126], [4.89, 8.663, 6.236], [10.213, 9.084, 11.035], [2.372, 4.282, 17.553], [6.365, 5.683, 9.862], [8.221, 7.398, 10.506], [6.717, 8.954, 13.036], [3.679, 10.112, 8.075], [10.27, 10.38, 7.092], [7.457, 0.104, 9.301], [9.988, 9.17, 8.106], [6.169, 7.696, 6.692], [6.127, 0.39, 8.257], [6.739, 7.255, 9.832], [4.439, 2.392, 11.204], [9.416, 6.224, 5.335], [9.2, 7.764, 5.829], [8.366, 1.393, 9.745], [2.672, 2.933, 10.643], [2.344, 9.075, 11.164], [0.089, 6.489, 11.372], [1.091, 9.518, 10.274], [8.571, 9.499, 8.783], [10.389, 3.931, 8.631], [2.627, 9.438, 13.876], [5.642, 7.908, 10.837], [8.26, 2.742, 12.172], [3.918, 4.815, 9.126], [6.284, 9.454, 15.767], [9.216, 4.729, 5.988], [3.746, 9.859, 6.455], [6.428, 7.874, 8.316], [5.076, 3.48, 5.826], [2.205, 9.547, 5.914], [0.645, 10.102, 5.758], [0.906, 2.618, 6.089], [0.977, 9.071, 8.726], [0.717, 1.18, 5.287], [5.519, 3.302, 10.392], [3.995, 2.358, 6.355], [5.842, 6.102, 6.394], [2.51, 2.918, 5.963], [4.596, 0.791, 8.738], [4.353, 1.04, 10.296], [0.59, 2.769, 7.709], [10.373, 3.712, 5.412], [1.286, 0.632, 9.962], [10.183, 8.895, 5.063], [2.364, 0.979, 12.306], [9.478, 3.639, 9.9], [2.505, 5.447, 11.314], [9.36, 4.905, 23.909], [4.414, 10.318, 18.186], [7.598, 4.972, 20.276], [3.587, 4.254, 18.668], [0.611, 0.77, 24.202], [5.86, 8.679, 25.299], [2.356, 3.432, 25.301], [5.86, 10.152, 23.91], [0.601, 6.277, 22.005], [9.386, 2.459, 21.596], [5.86, 2.18, 23.716], [7.623, 1.07, 22.05], [4.092, 8.78, 21.689], [4.108, 2.135, 25.674], [0.61, 2.14, 25.674], [4.122, 0.997, 22.042], [5.866, 2.416, 21.612], [9.36, 3.434, 25.301], [2.361, 10.155, 23.915], [9.352, 7.676, 21.602], [5.857, 3.431, 25.301], [9.287, 6.316, 20.107], [0.61, 7.388, 25.675], [9.363, 8.683, 25.303], [4.132, 10.248, 20.209], [2.36, 2.183, 23.716], [7.691, 10.325, 18.261], [4.11, 0.768, 24.201], [4.108, 6.017, 24.194], [7.623, 10.315, 20.362], [5.863, 7.429, 23.712], [4.108, 6.282, 22.059], [7.606, 2.136, 25.672], [0.615, 10.295, 20.188], [3.921, 3.525, 21.625], [2.364, 2.224, 21.67], [7.611, 7.386, 25.668], [0.609, 6.022, 24.198], [5.899, 7.682, 21.584], [0.606, 4.582, 25.728], [5.859, 3.771, 20.078], [0.858, 3.556, 21.41], [9.373, 1.107, 20.137], [4.108, 4.577, 25.722], [0.428, 5.12, 20.173], [2.416, 8.877, 19.764], [9.366, 2.185, 23.717], [2.361, 8.681, 25.301], [2.471, 8.512, 16.469], [2.377, 1.003, 20.062], [7.615, 8.834, 21.832], [7.621, 3.556, 21.822], [7.608, 4.578, 25.723], [2.378, 6.178, 20.044], [9.362, 10.155, 23.914], [5.931, 9.031, 19.959], [9.317, 3.8, 20.02], [5.859, 4.902, 23.909], [2.359, 7.632, 21.562], [5.868, 1.079, 20.126], [4.111, 7.384, 25.668], [2.359, 7.432, 23.714], [9.371, 7.434, 23.715], [7.144, 6.69, 15.156], [7.609, 6.017, 24.196], [2.567, 2.986, 16.66], [2.357, 4.905, 23.912], [7.61, 0.767, 24.201], [4.112, 9.825, 25.726], [7.608, 9.827, 25.727], [0.612, 9.831, 25.731], [4.256, 5.06, 20.369], [0.934, 4.276, 18.378], [9.814, 3.019, 13.68], [5.861, 6.302, 20.077], [5.991, 9.097, 17.698], [0.607, 1.037, 22.047], [7.636, 7.704, 17.711], [7.495, 4.725, 18.205], [7.738, 8.499, 14.696], [6.474, 5.988, 17.036], [-0.198, 1.728, 14.962], [1.912, 0.474, 15.89], [0.67, 8.807, 21.67], [9.426, 2.469, 17.538], [7.59, 6.295, 22.036], [2.37, 7.523, 18.021], [4.911, 7.307, 17.503], [9.375, 8.839, 17.828], [9.07, 7.733, 13.116], [2.41, 5.757, 16.847], [9.325, 9.044, 20.01], [6.437, 4.474, 13.528], [3.963, 7.374, 14.736], [0.264, 10.377, 18.19], [0.358, 7.429, 18.043], [0.048, 2.073, 11.548], [1.766, 6.667, 13.529], [5.223, 2.473, 17.558], [9.388, 8.902, 15.814], [-0.011, 6.31, 15.416], [5.548, 4.623, 15.989]]}, "run_times": ["melt and quench of 2 cells with the learned potential PET-MAD, 64 runs (174 atoms): 2,303 to 6,166 s each on 4 vCPUs (AMD EPYC, Intel Xeon).", "r²SCAN relaxation, 127 runs (174 atoms): 258 to 2,136 s each on 16 vCPUs (AMD EPYC, Intel Xeon).", "HSE06 single point, 4 runs (174 atoms): 678 to 1,135 s each on 16 vCPUs (AMD EPYC)."]}